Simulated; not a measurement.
{"formula": "Cu2TeS3", "space_group": "Cc", "property": "dielectric response", "method": {"name": "r²SCAN perturbation theory, at 0 K", "program": "dft", "known_error": "In our tests against measurements, in r²SCAN, electronic permittivities over 5, in transition metals' compounds, were typically 16% too high (12 crystals), and static ones under 20 in those compounds were 13% off (10, mostly measured at room temperature)."}, "notes": ["In our tests on crystals that have gaps under 1.5 eV and no Pb or Bi, the electronic permittivity was up to 40% off.", "Our six compounds of Cu had electronic permittivities 15 to 38% too high.", "The indices and the reflectance, at normal incidence, hold well below the gap and above the vibrations, and the polarisability is by Clausius and Mossotti's relation. A single permittivity is a mean over directions, and the single index and the reflectance follow from the mean electronic permittivity. The principal indices are listed lowest first, and the birefringence is their spread.", "Tensors have x along a and y in the plane of a and b, and a Born tensor is that of the atom at its site's listed position, with a row for each direction of the field. An element's sites are numbered in the structure's order.", "The listed frequencies are harmonic, at Γ and transverse, with each degenerate set given once. Stability away from Γ wasn't calculated.", "The static permittivity is for a cell that keeps its shape, so it leaves out any part from a piezoelectric strain.", "The values leave out spin–orbit coupling.", "The remaining notes are on the crystal's structure and ground state.", "r²SCAN puts Cu's and Ag's filled d levels too high, so such a compound's gap is typically 0.6 to 1.1 eV too narrow, and can close."], "caution": "Some of these results are doubtful; see the notes after them.", "values": {"static_permittivity": 15.2, "electronic_permittivity": 11.7, "ionic_permittivity": 3.54, "refractive_index": 3.41, "principal_refractive_indices": [3.152, 3.534, 3.541], "birefringence": 0.388, "reflectance_below_the_gap": 0.299, "electronic_polarisability_Å3_per_formula_unit": 22.5, "static_permittivity_tensor": [[14.8, 0, 0.5], [0, 17.3, 0], [0.5, 0, 13.5]], "electronic_permittivity_tensor": [[12.3, 0, 0.7], [0, 12.5, 0], [0.7, 0, 10.1]], "born_charges_e": [{"site": "Cu1", "mean": 0.66, "tensor": [[0.7, -0.38, -0.28], [-0.04, 0.56, 0.03], [0.16, -0.02, 0.71]]}, {"site": "Cu2", "mean": 0.67, "tensor": [[0.5, -0.11, 0.22], [0.44, 0.83, -0.16], [-0.1, -0.08, 0.69]]}, {"site": "Te", "mean": 2.98, "tensor": [[3.01, -0.27, -0.33], [-0.08, 3.94, -1.56], [-0.26, -0.76, 1.99]]}, {"site": "S1", "mean": -1.54, "tensor": [[-1.03, 0.88, 0.18], [0.7, -2.0, -0.74], [-0.14, -0.14, -1.58]]}, {"site": "S2", "mean": -1.11, "tensor": [[-1.64, 0.08, -0.42], [0.17, -1.11, 0.19], [-0.11, -0.01, -0.57]]}, {"site": "S3", "mean": -1.66, "tensor": [[-1.54, 0.48, 0.62], [0.44, -2.22, -1.11], [0.44, -0.74, -1.24]]}], "infrared_active_frequencies_cm-1": [45, 56, 61, 63, 77, 78, 81, 81, 93, 93, 107, 114, 127, 129, 132, 146, 159, 206, 210, 215, 229, 238, 247, 250, 261, 267, 287, 296, 299, 307, 318, 325, 339], "permittivity_that_each_adds": [0.01, 0.17, 0.07, 0.09, 0.19, 0.02, 0.02, 0.2, 0.07, 0.01, 0.08, 0.03, 0.03, 0.1, 0.0, 0.45, 0.02, 0.18, 0.72, 0.02, 0.05, 0.14, 0.0, 0.03, 0.05, 0.07, 0.0, 0.08, 0.21, 0.1, 0.28, 0.05, 0.0], "other_optical_frequencies_cm-1": [], "highest_polar_longitudinal_frequency_cm-1": 339}, "structure": {"cell": {"a": 6.412, "b": 10.98, "c": 7.232, "beta": 108.11}, "sites": [["Cu", "4a", 0, 0.0588, 0], ["Cu", "4a", 0.0409, 0.2603, 0.5118], ["Te", "4a", 0.0145, 0.3691, 0.975], ["S", "4a", 0.3651, 0.058, 0.04], ["S", "4a", 0.4012, 0.3977, 0.1589], ["S", "4a", 0.4087, 0.281, 0.6783]], "relaxed_in": "r²SCAN", "starting_structure": "a calculated one from the Alexandria database"}, "ground_state": {"method": "r²SCAN", "program": "dft", "energy_above_hull_meV_per_atom": 57, "magnetic_order": "none"}, "notes_on_the_results": {"notes": ["The k-mesh may be coarse for the vibrations. It wasn't refined further, since a small error in their forces would change the static permittivity by under 4%.", "The least direct gap is only 1.11 eV in r²SCAN, whose gaps are usually too narrow, so the electronic permittivity and the figures that grow with it may be too large. In our tests r²SCAN's ε∞ was 7% above measurement in GaAs, but 29% in Cu₂O, whose band edge has d states.", "Of the 3.54 that the ions add to the mean permittivity, 0.72 comes from the vibration at 210 cm⁻¹ (kinetic energy 74% S and 18% Cu) and 0.45 from that at 146 cm⁻¹ (55% S, 30% Cu and 15% Te). The lowest vibration that adds 0.1 or more is at 56 cm⁻¹ (67% Cu, 17% Te and 15% S), and adds 0.17. The polar vibrations' mean frequency, weighted by what each adds and taken over inverse squares, is 120 cm⁻¹.", "The lowest optical vibration's kinetic energy is 57% Te, 26% Cu and 17% S, and the highest one's 90% S."]}, "run_times": {"this_property": ["r²SCAN DFPT Γ-point phonons, permittivity and Born charges with their ground state (12 atoms, 100 k-points, further k-points of its own for the field's response): 2.6 min on 16 vCPUs (Intel Xeon)."]}}